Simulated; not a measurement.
{"formula": "MgRh6Sb4", "space_group": "P-6m2", "property": "optical response and colour of a metal", "method": {"name": "r²SCAN", "program": "dft", "known_error": "In our tests on 21 metals, its reflectance near 633 nm missed the measured one by 4 percentage points in the median, but by 19 to 28 in copper, TiN and AuAl₂, and in an earlier test by 38 in VN."}, "notes": ["The spectrum is that of independent particles, without local fields or spin–orbit coupling. The free electrons' damping isn't calculated, but taken as 0.1 eV. The transitions between bands are smeared by 0.1 eV, and their lifetimes, which would smooth peaks and dips, are left out.", "A reflectance is a flat surface's at normal incidence, and the colour is that of its mirror reflection in daylight. They and ε are means over polarisations. The film is free-standing and has that mean ε, and the sunlight is AM1.5G. The sphere is far smaller than the wavelength, and a value for a range is a mean over photon energy. The dip is the lowest clear local minimum from 390 to 750 nm, and its place is only rough.", "The lowest plasmon is taken as the first energy at which ε₁ rises through zero with an ε₂ under 2, or under 5 if that zero is sharp. The strongest peak of energy loss can lie far higher. Over 8 eV ε₁ often grazes zero, so the plasmon can be many eV wide, and another zero could have counted. Its energy hasn't been tested against measurement."], "values": {"unscreened_plasma_energy_of_free_electrons_eV": 2.96, "least_unscreened_plasma_energy_over_polarisations_eV": 2.8, "polarisation_of_plasmon_and_onset": "along c", "lowest_plasmon_eV": 19.35, "interband_onset_eV": null, "reflectance_percent": {"450 nm": 48, "550 nm": 48, "633 nm": 48, "650 nm": 49}, "permittivity_at_633_nm": {"ε1": 4.3, "ε2": 17}, "dip_in_reflectance": {"wavelength_nm": 600, "reflectance_percent": 46}, "interband_ε2": {"0.5 eV": 44, "0.75 eV": 29, "1 eV": 27, "1.25 eV": 24, "1.5 eV": 22, "2 eV": 17, "3 eV": 14, "5 eV": 7.9}, "colour_CIELAB": {"L*": 75, "a*": -2, "b*": 0, "C*": 2}, "sunlight_absorbed_by_an_opaque_piece_percent": 48, "daylight_through_a_10_nm_film_percent": 25, "width_of_hyperbolic_range_eV": 0.0, "absorption_of_a_small_sphere_in_water_um2_per_um3": {"400 to 700 nm": 14, "700 to 1350 nm": 5.5}, "mean_interband_ε2_from_800_to_2500_nm": 28}, "structure": {"cell": {"a": 7.693, "c": 3.811}, "sites": [["Mg", "1a", 0, 0, 0], ["Rh", "3j", 0.5342, 0.4658, 0], ["Rh", "3k", 0.1957, 0.8043, 0.5], ["Sb", "1c", "1/3", "2/3", 0], ["Sb", "3k", 0.8128, 0.1872, 0.5]], "relaxed_in": "r²SCAN", "starting_structure": "a calculated one from the Alexandria database"}, "ground_state": {"method": "r²SCAN", "program": "dft", "energy_above_hull_meV_per_atom": 69, "magnetic_order": "none"}, "notes_on_the_results": {"notes": ["The free electrons' plasma energy is 2.96 eV (2.8 across c and 3.2 along c). The plasmon is given for light polarised along c, where the crystal conducts best. That polarisation's ε₁ first rises through zero at 0.82 eV, but with an ε₂ of 20 that is too damped to count as a plasmon. The lowest zero that is sharp, or has little loss, is the plasmon at 19.35 eV.", "For light polarised along c, the ε₂ of the transitions between bands is already over 1 at 0.3 eV, the lowest energy that is looked at, so no onset is given. A clear window, in which it stays under 1 just above the plasmon, is looked for only where the plasmon lies under 5 eV.", "At 633 nm, depending on the polarisation, it reflects 49% across c and 46% along c, a contrast of 3 points.", "The absorption of a small sphere of it in water has no strong, clear peak between 0.5 and 5 eV, but rises to 61 μm² per μm³ by 5 eV. The sphere's plasmon needs ε₁ near −3.5 and a small ε₂.", "From 2.96 eV to 3.71 eV, ε₁ is negative for one polarisation and positive for another, and that is the widest of several such stretches. But to count as hyperbolic it has to be larger in size than ε₂ in both, and no such range is 0.05 eV wide. Within that stretch it comes nearest at 3.44 eV, where ε is −1.1 + 12i across c and 4.1 + 14i along c."]}, "run_times": {"this_property": ["r²SCAN single point with independent-particle optics (11 atoms, 432 k-points, 176 bands, k·p interpolation between the k-points): 2.2 min on 4 vCPUs (AMD EPYC)."]}}